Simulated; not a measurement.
{"formula": "NiPt", "space_group": "Cm", "property": "Bader charges", "method": {"name": "r²SCAN, with Bader's analysis of the density", "program": "our DFT code", "known_error": "In our tests on over 100 crystals, our DFT code's and VASP's mean charges of an element differed by 0.01 e in the median, and by about 0.3 e at most, in perchlorates, where our DFT code's match a calculation with all the electrons."}, "notes": ["Sites are numbered by element in the order of the structure's list, and are given only where an element's atoms differ by 0.05 e or more.", "A Bader charge is not an oxidation state: in a salt it's usually smaller, and in an alloy it also counts how the atoms share the space.", "Our own script averages the atoms' charges, and gives any maximum of the density on a bond between two like atoms of a non-metal or metalloid to those atoms.", "Electrons between the atoms, as in an electride, count as an atom's unless the density has a maximum there.", "The values leave out spin–orbit coupling.", "The remaining notes are on the crystal's structure and ground state.", "r²SCAN can give a metal moments that are too large, or that the real one lacks, and can choose the wrong order."], "caution": "The crystal's structure or ground state is in some doubt; see the notes after the results.", "values": {"mean_charges_e": {"Ni": 0.37, "Pt": -0.37}, "charges_of_unlike_sites_e": {"Ni1": 0.37, "Ni2": 0.41, "Ni3": 0.35, "Pt1": -0.28, "Pt2": -0.47, "Pt3": -0.37}, "mean_basin_volumes_Å3": {"Ni": 10.3, "Pt": 16.2}}, "structure": {"cell": {"a": 8.807, "b": 2.705, "c": 7.324, "beta": 114.31}, "sites": [["Ni", "2a", 0, 0, 0], ["Ni", "2a", 0.0038, 0, 0.4948], ["Ni", "2a", 0.3452, 0, 0.1724], ["Pt", "2a", 0.344, 0, 0.6644], ["Pt", "2a", 0.6618, 0, 0.3167], ["Pt", "2a", 0.6761, 0, 0.8504]], "relaxed_in": "r²SCAN", "starting_structure": "a calculated one from the Alexandria database"}, "ground_state": {"method": "r²SCAN", "program": "our DFT code", "energy_above_hull_meV_per_atom": 39, "magnetic_order": "ferromagnetic"}, "notes_on_the_results": {"notes": ["The remaining notes are on the crystal's structure and ground state.", "The crystal's relaxation moved far from the starting structure.", "The crystal lies 39 meV per atom above another structure of this formula, one from the Materials Project in space group P4/mmm."]}, "run_times": {"this_property": ["Our DFT code, r²SCAN single point with Bader charges (6 atoms, 1,200 k-points, spin-polarised): 2.2 min on 16 vCPUs (AMD EPYC)."]}}